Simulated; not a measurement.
{"formula": "K3UPu2S6", "space_group": "C2/m", "property": "relaxed structure and formation energy", "method": {"name": "r²SCAN+rVV10", "program": "dft", "known_error": "On compounds of Pa to Cm in our tests, with or without rVV10, it missed over 50 measured formation enthalpies by 0.07 to 0.08 eV per atom and 147 volumes by 2.2% on average."}, "notes": ["A learned potential took the relaxation's first steps, and DFT finished it. No distortion of lower symmetry was looked for, except any that an order of spins or orbitals brings, so the crystal may be unstable against one.", "The values with spin–orbit coupling rest on a further run, with no atom moved and the spins started along c. All the others leave it out. With Pa to Cm we haven't tested the coupling's effect on the formation energy against measurement, and it can differ much between functionals and between programs.", "The hull is built from a list of measured and predicted phases of these elements, in the same method. Most of those were relaxed by a learned potential and then loosely by DFT, which in a few left the potential's cell as it was.", "In our tests the cohesive energies of Th to Cm missed by up to 1 eV per atom.", "The density takes Pu's mass number as 244.", "A label such as K1 counts that element's sites, in the structure's order.", "The formation energy is relative to bcc K, α-U, distorted δ-Pu (not its usual form, antiferromagnetic in r²SCAN+rVV10, unlike the real metal) and orthorhombic S₈.", "Our list of phases has no other structure of this formula, so none was compared.", "A partly filled 5f shell has several states in r²SCAN, and a calculation can end in one that is up to 0.1 eV per atom above the lowest, with another gap and another ranking of the magnetic orders.", "The moments on uranium and plutonium are the spins alone, without the orbital moment, which opposes the spin and is usually as large or larger. The real moments on uranium and plutonium, and their order, may be quite different, or they may vanish. With five 5f electrons plutonium's real moment is about 1 μB at most, and with six it is zero, so a larger spin here doesn't mean a larger real moment.", "Uranium and plutonium have no stable isotopes, so this crystal is radioactive.", "r²SCAN+rVV10 can choose the wrong magnetic order, or give one to a crystal that really has none."], "structure": {"cell": {"a": 7.168, "b": 12.39, "c": 7.64, "beta": 108.37}, "sites": [["K", "2a", 0, 0, 0], ["K", "4g", 0, 0.3329, 0], ["U", "2d", 0, 0.5, 0.5], ["Pu", "4h", 0, 0.1665, 0.5], ["S", "4i", 0.2375, 0, 0.7065], ["S", "8j", 0.2339, 0.3351, 0.7075]], "relaxed_in": "r²SCAN+rVV10", "before_relaxation": {"source": "a calculated one from the Alexandria database", "space_group": "C2/m", "cell": {"a": 7.103, "b": 12.303, "c": 7.716, "beta": 107.88}, "sites": [["K", "2a", 0, 0, 0], ["K", "4g", 0, 0.3319, 0], ["U", "2d", 0, 0.5, 0.5], ["Pu", "4h", 0, 0.1666, 0.5], ["S", "4i", 0.2412, 0, 0.7007], ["S", "8j", 0.2298, 0.3371, 0.7007]]}}, "values": {"formation_energy_eV_per_atom": -1.915, "energy_above_hull_meV_per_atom": 0, "cohesive_energy_eV_per_atom": 4.8, "band_gap_eV": 0.14, "gap_is_direct": false, "least_direct_gap_eV": 0.18, "density_g_per_cm3": 5.34, "volume_Å3_per_atom": 26.83, "magnetic_order": "ferromagnetic", "kind_of_order_is_decided_in_this_method": true, "net_moment_μB_per_formula_unit": 13.0, "formation_energy_with_spin_orbit_eV_per_atom": -1.894, "band_gap_with_spin_orbit_eV": 0.13, "dimensions_of_bonding": 3, "is_polar": false, "nearest_neighbours_Å": {"U–S": 2.8, "Pu–S": 2.82, "K–S": 3.18}, "neighbours": {"K1": "6 S (4 at 3.18 and 2 at 3.21 Å) [KS₆ octahedron, angles 80 to 100°]", "K2": "6 S (4 at 3.19 and 2 at 3.21 Å) [KS₆ octahedron, angles 80 to 100°]", "U": "6 S (4 at 2.80 and 2 at 2.81 Å) [US₆ octahedron, angles 86 to 94°]", "Pu": "6 S (2 at 2.82, 2 at 2.83 and 2 at 2.84 Å) [PuS₆ octahedron, angles 85 to 95°]", "S1": "1 U at 2.81 Å, 2 Pu at 2.82 Å and 3 K (2 at 3.19 and 1 at 3.21 Å)", "S2": "1 U at 2.80 Å, 2 Pu at 2.83 and 2.84 Å and 3 K (1 at 3.18, 1 at 3.19 and 1 at 3.21 Å)"}, "lowest_mixture_of_other_formulas": [{"formula": "K4UPu3S8", "space_group": "R-3m", "share_of_atoms": 0.889, "formation_energy_eV_per_atom": -1.93, "structure_is_from": "Alexandria"}, {"formula": "KUS2", "space_group": "R-3m", "share_of_atoms": 0.111, "formation_energy_eV_per_atom": -1.777, "structure_is_from": "Alexandria"}], "energy_above_that_mixture_meV_per_atom": -2}, "notes_on_the_results": {"notes": ["Through its 6 S, U shares edges with 6 Pu. Through its 6 S, Pu shares edges with 3 U and 3 Pu. That count leaves out K.", "The relaxed crystal is itself among the listed phases, one from Alexandria.", "The band gap is indirect, from the zone-boundary point k = (0.5, 0.5, −0.5) to Γ. Both edges of the gap belong to the majority spin. The least direct gap within one spin lies at Γ. r²SCAN puts the filled 5f levels of uranium and plutonium too high and the empty ones too low, so the real gap may be much wider than r²SCAN's. Here k is in the reciprocal axes of the conventional cell.", "Spin–orbit coupling changes the gap by at most a third, and on average narrows the direct gaps by under a third of the least one, so the bands are taken not to be inverted by it."]}, "run_times": {"relaxation_and_ground_state": ["The learned potential PET-OMat, first guess at the structure, which DFT may not use (12 atoms): 10 s on 4 vCPUs (AMD EPYC).", "r²SCAN+rVV10 single point (12 atoms, 32 k-points, spin-polarised): 18 min on 4 vCPUs (Intel Xeon).", "r²SCAN+rVV10 single point, 19 runs (spin-polarised): from 46 s (24 atoms, 32 k-points, light settings) to 33 min (24 atoms, 90 k-points) on 16 vCPUs, summing to 2.2 h.", "r²SCAN+rVV10 single point (24 atoms, 72 k-points, spin-polarised): 38 min on 32 vCPUs (Intel Xeon).", "r²SCAN+rVV10 relaxation, with its SCF unconverged, 3 runs (spin-polarised): from 2.9 min (12 atoms, 63 k-points) to 7.0 min (24 atoms, 90 k-points) on 16 vCPUs (Intel Xeon), summing to 15 min.", "r²SCAN+rVV10 relaxation (12 atoms, 63 k-points, spin-polarised, 6 steps): 5.8 min on 16 vCPUs (AMD EPYC).", "r²SCAN+rVV10 relaxation, 3 runs (24 atoms, spin-polarised): from 28 min (32 k-points, 5 steps) to 71 min (90 k-points, 4 steps) on 32 vCPUs (Intel Xeon), summing to 2.2 h.", "r²SCAN+rVV10 single point with band energies, 4 runs (12 atoms, spin-polarised): from 89 s (36 k-points, bands at 17 k-points) to 3.9 min (180 k-points, bands at 135 k-points) on 16 vCPUs (Intel Xeon), summing to 12 min.", "r²SCAN+rVV10+SOC single point with band energies, with its SCF unconverged, 2 runs (12 atoms, 36 k-points): 34 min (with a search for the band edges over many further k-points) and 55 min (bands at 17 k-points) on 16 vCPUs (Intel Xeon).", "r²SCAN+rVV10+SOC single point with band energies, 2 runs (12 atoms, 36 k-points): 13 min (bands at 17 k-points) and 22 min (with a search for the band edges over many further k-points) on 16 vCPUs (Intel Xeon).", "Together these used 168 vCPU-hours."]}}